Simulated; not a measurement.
{"material": "amorphous SiO₂/largely crystalline HfO₂ with an oxide layer of 75% Po and 25% Ga", "family": "dipole layers between amorphous silica and largely crystalline hafnia", "design": {"dopant": "Po", "codopant": "Ga", "share": 25}, "added_cations_1e14_per_cm2": {"Ga": 1.81, "Po": 5.44}, "method": "Learned potentials made this structure. NEP89 quenched the two films, and PET-MAD relaxed them, and then, with every mass set to 25 u, melted the middle of the stack at 5000 K, held it at 3200 K for 4.5 ps, cooled it to 1400 K in 9 ps and then to 100 K, and relaxed it. r²SCAN at 500 eV (PAW, Γ point, dipole correction) then relaxed it for up to 12 steps, towards 0.12 eV/Å. Atoms tagged 0 stayed where the potentials put them, and those tagged 2 moved as one body. The undoped stacks' and crystalline oxides' values were calculated beforehand in the DFT code, with the same PAW files. A threshold shift is the vacuum step of a blank, which is the same stack with a layer of HfO₂, less this stack's.", "check_against_measurements": "This method missed its check: for six elements, differences between mean shifts were 0.32 V off, where 0.25 was allowed and predicting no change gives 0.44. That supports a large change's direction, and not its size. The other quantities are unchecked. No measured shift was compared for Ga. No measured shift was compared for Po.", "limits": "There is no silicon channel, gate metal or fixed charge, and the layer was put at the interface by hand. The potentials have no explicit long-range electrostatics. PET-MAD's energies favour large dipoles more than r²SCAN's do, so it probably exaggerates differences between layers. The slab's free faces can set its gap. The melt's height is fixed by an assumed volume for each oxide, which the added thickness mostly repeats.", "note": "This is one small glass. Its step scatters from glass to glass by 0.6 to 1.2 V, depending on the layer, so only the mean of many is a prediction. A state's shares are as the DFT code divides it among the atoms, and another division would give other shares.", "zero_of_the_shifts": "The blank only adds HfO₂ to HfO₂, which should shift nothing, yet its vacuum step lies 0.26 ± 0.05 V from that of the stack with no layer, for an unknown cause. So the zero of these shifts is unsure by about that much, and those from the blank were mostly more negative than the measured ones.", "threshold_shift_of_all_cells_V": {"mean": -0.705, "standard_error": 0.066, "cells": 123, "mean_from_the_stack_with_no_layer": -0.446}, "r2SCAN": {"vacuum_step_hafnia_less_silica_eV": -1.24, "slab_gap_eV": 3.67, "highest_filled_state_shares": {"O": 0.91, "Si": 0.0, "Hf": 0.03, "Ga": 0.0, "Po": 0.05}, "lowest_empty_state_shares": {"O": 0.47, "Si": 0.03, "Hf": 0.02, "Ga": 0.01, "Po": 0.47}, "threshold_shift_V": 0.473, "largest_force_left_eV_per_angstrom": 0.051, "dopants": {"Ga": {"effective_coordination_number": 3.92, "oxygen_bond_angstrom": 1.855, "share_of_its_oxygens_on_Si": 0.5, "share_of_its_oxygens_on_Hf": 0.38}, "Po": {"effective_coordination_number": 3.66, "oxygen_bond_angstrom": 2.069, "share_of_its_oxygens_on_Si": 0.32, "share_of_its_oxygens_on_Hf": 0.55}}, "Si_O_Si_bridges": 40, "oxygens_on_one_Si": 16, "O_O_bonds": 0}, "structure_from_the_learned_potentials": {"cell_angstrom": [10.5, 10.5, 30.0], "elements": "O Si Si O O Si Si O O Si O O O O O O Si Si O O O O O Si O O O O O Si O O Si Si Si O O O O O Si O Si O O Si O Si O O O O O O Si Si Si O Si O Si O O O O O Si Si Si O O O O O Hf O O O O O Hf O Hf O Hf O O O O Hf O O O O O Hf O Hf Hf O Hf O O Hf Hf O O O O Hf O O Hf O O Hf Hf O Hf Hf O Hf Hf O O O Hf O O O O Hf O Hf O O Hf Hf O O O O O O O Ga O Po O O O O Po O Po O O O Po Po O O Ga O Po O O", "tags": "10001001011011011111001100001111101001110010110010011001110010110010011122221221212122121122222112222121121211221221121211111121211221122211111111111111111111111111111", "positions_angstrom": [[0.326, 6.301, 18.751], [0.858, 0.258, 6.858], [0.683, 7.931, 6.51], [0.767, 7.976, 8.14], [10.344, 6.377, 15.551], [5.648, 7.048, 6.765], [1.409, 3.101, 6.923], [9.22, 2.178, 13.076], [6.904, 7.275, 5.712], [5.418, 3.866, 10.197], [9.423, 3.883, 10.295], [8.52, 2.298, 8.386], [3.13, 1.369, 10.296], [7.8, 1.695, 10.785], [2.857, 6.079, 8.23], [3.896, 8.588, 17.469], [0.402, 6.421, 11.832], [10.478, 1.567, 12.21], [2.898, 10.455, 15.406], [2.286, 8.561, 9.839], [10.346, 3.455, 6.665], [1.143, 9.414, 5.976], [4.184, 3.542, 9.2], [9.876, 9.204, 11.816], [4.306, 6.373, 6.109], [8.108, 4.556, 7.164], [7.948, 8.412, 7.797], [8.141, 2.042, 5.912], [8.24, 9.165, 11.935], [9.025, 2.356, 9.933], [5.354, 4.973, 16.812], [7.544, 4.285, 12.082], [4.896, 6.581, 11.717], [8.178, 8.204, 6.176], [6.682, 9.228, 11.39], [1.36, 10.481, 8.381], [1.685, 6.778, 5.982], [2.199, 3.836, 10.82], [6.556, 9.452, 9.792], [5.955, 7.804, 11.635], [8.206, 0.493, 6.466], [6.148, 6.028, 7.913], [4.692, 8.232, 18.846], [6.993, 0.261, 7.561], [9.342, 6.026, 11.882], [3.926, 1.074, 14.846], [1.627, 2.932, 8.51], [8.802, 3.104, 6.989], [10.155, 9.321, 10.211], [5.395, 8.51, 7.494], [6.852, 3.969, 9.415], [2.902, 5.967, 18.336], [3.571, 6.777, 10.83], [9.749, 0.4, 6.98], [2.838, 5.842, 6.636], [2.764, 2.834, 9.687], [8.504, 5.033, 10.966], [5.431, 5.243, 11.003], [6.639, 9.308, 8.229], [1.596, 1.596, 6.29], [1.93, 3.912, 12.401], [2.412, 4.269, 6.35], [5.884, 0.011, 12.004], [1.152, 2.519, 12.777], [9.667, 7.594, 5.987], [8.064, 9.692, 5.471], [2.45, 6.917, 9.68], [0.899, 9.18, 9.231], [7.376, 5.182, 8.481], [8.131, 5.997, 9.67], [5.406, 2.653, 11.3], [1.052, 6.352, 10.339], [4.67, 6.564, 22.717], [4.34, 8.313, 24.528], [3.191, 10.064, 24.102], [7.149, 4.814, 24.482], [8.581, 0.032, 19.066], [9.593, 8.317, 24.525], [7.191, 10.067, 22.523], [3.472, 1.581, 20.918], [0.528, 1.314, 22.996], [0.763, 8.093, 20.729], [5.784, 4.813, 23.004], [8.384, 5.347, 17.444], [3.194, 3.063, 24.1], [1.896, 4.819, 24.478], [1.006, 4.165, 16.841], [7.197, 6.558, 22.521], [5.504, 0.761, 15.222], [7.116, 9.935, 20.315], [4.667, 3.064, 22.709], [4.666, 10.066, 22.718], [9.918, 6.567, 22.713], [1.895, 1.314, 24.468], [9.592, 4.819, 24.529], [10.14, 1.274, 18.885], [6.068, 8.291, 21.027], [8.447, 6.564, 24.105], [5.782, 1.316, 23.007], [9.59, 1.31, 24.524], [8.446, 3.065, 24.111], [4.677, 6.398, 13.307], [1.942, 3.068, 22.516], [2.045, 6.51, 20.237], [1.535, 6.13, 16.762], [7.198, 3.064, 22.524], [6.441, 1.314, 20.805], [9.918, 3.068, 22.72], [3.526, 8.0, 19.985], [9.938, 4.424, 18.984], [9.912, 10.064, 22.707], [7.151, 8.314, 24.474], [7.249, 3.152, 20.402], [1.942, 10.061, 22.515], [1.946, 6.563, 22.516], [2.376, 3.252, 20.473], [7.134, 6.628, 20.428], [4.336, 1.318, 24.528], [2.245, 2.564, 17.248], [3.194, 6.563, 24.103], [8.454, 8.118, 20.107], [4.672, 4.905, 18.852], [2.289, 9.698, 17.09], [3.506, 3.292, 18.647], [3.405, 4.962, 20.62], [7.063, 8.71, 15.233], [0.533, 4.818, 23.001], [1.11, 8.101, 17.164], [1.899, 8.316, 24.472], [8.577, 0.688, 15.594], [0.717, 9.97, 18.756], [8.445, 10.063, 24.104], [7.148, 1.318, 24.483], [10.124, 8.284, 18.908], [2.838, 0.761, 18.265], [4.338, 4.81, 24.523], [0.532, 8.318, 22.997], [5.78, 8.315, 23.004], [0.989, 2.947, 19.005], [8.448, 5.091, 20.142], [5.974, 4.831, 20.807], [8.769, 8.188, 17.361], [0.032, 10.49, 12.571], [0.794, 1.154, 20.78], [0.266, 7.956, 12.379], [4.36, 1.054, 11.603], [5.647, 6.844, 18.902], [4.429, 4.821, 14.633], [6.366, 3.491, 18.626], [0.605, 1.305, 16.906], [5.723, 9.527, 18.911], [7.61, 3.374, 15.42], [7.178, 2.333, 12.617], [9.102, 2.795, 17.667], [6.896, 10.263, 16.399], [2.921, 5.83, 15.391], [10.334, 1.609, 10.573], [3.758, 1.199, 13.272], [8.458, 6.839, 15.934], [2.474, 10.435, 20.359], [1.151, 5.302, 12.738], [9.128, 2.666, 20.061], [7.009, 4.103, 17.001], [0.788, 4.768, 20.788], [9.542, 2.496, 15.683], [3.325, 3.925, 13.162], [3.496, 2.487, 15.63]]}, "structure_after_r2SCAN": {"cell_angstrom": [10.5, 10.5, 30.0], "elements": "O Si Si O O Si Si O O Si O O O O O O Si Si O O O O O Si O O O O O Si O O Si Si Si O O O O O Si O Si O O Si O Si O O O O O O Si Si Si O Si O Si O O O O O Si Si Si O O O O O Hf O O O O O Hf O Hf O Hf O O O O Hf O O O O O Hf O Hf Hf O Hf O O Hf Hf O O O O Hf O O Hf O O Hf Hf O Hf Hf O Hf Hf O O O Hf O O O O Hf O Hf O O Hf Hf O O O O O O O Ga O Po O O O O Po O Po O O O Po Po O O Ga O Po O O", "tags": "10001001011011011111001100001111101001110010110010011001110010110010011122221221212122121122222112222121121211221221121211111121211221122211111111111111111111111111111", "positions_angstrom": [[0.274, 6.18, 18.648], [0.858, 0.258, 6.858], [0.683, 7.931, 6.51], [0.767, 7.976, 8.14], [10.281, 6.227, 15.464], [5.648, 7.048, 6.765], [1.409, 3.101, 6.923], [9.198, 2.13, 13.034], [6.904, 7.275, 5.712], [5.414, 3.88, 10.191], [9.417, 3.859, 10.326], [8.52, 2.298, 8.386], [3.146, 1.366, 10.249], [7.789, 1.686, 10.768], [2.857, 6.079, 8.23], [3.852, 8.473, 17.383], [0.405, 6.408, 11.83], [10.476, 1.546, 12.185], [2.907, 10.347, 15.318], [2.278, 8.556, 9.848], [10.346, 3.455, 6.665], [1.143, 9.414, 5.976], [4.182, 3.566, 9.191], [9.882, 9.19, 11.81], [4.306, 6.373, 6.109], [8.108, 4.556, 7.164], [7.948, 8.412, 7.797], [8.141, 2.042, 5.912], [8.247, 9.166, 11.93], [9.022, 2.341, 9.928], [5.347, 4.862, 16.729], [7.549, 4.277, 12.109], [4.896, 6.594, 11.708], [8.178, 8.204, 6.176], [6.691, 9.23, 11.385], [1.36, 10.481, 8.381], [1.685, 6.778, 5.982], [2.203, 3.815, 10.82], [6.565, 9.45, 9.789], [5.958, 7.813, 11.628], [8.206, 0.493, 6.466], [6.148, 6.028, 7.913], [4.667, 8.118, 18.75], [6.993, 0.261, 7.561], [9.348, 6.012, 11.89], [3.929, 0.981, 14.777], [1.627, 2.932, 8.51], [8.802, 3.104, 6.989], [10.152, 9.309, 10.206], [5.395, 8.51, 7.494], [6.852, 3.969, 9.415], [2.852, 5.844, 18.266], [3.568, 6.769, 10.824], [9.749, 0.4, 6.98], [2.838, 5.842, 6.636], [2.774, 2.836, 9.67], [8.501, 5.02, 10.98], [5.444, 5.254, 11.003], [6.639, 9.308, 8.229], [1.596, 1.596, 6.29], [1.931, 3.89, 12.398], [2.412, 4.269, 6.35], [5.905, 0.029, 11.978], [1.128, 2.51, 12.776], [9.667, 7.594, 5.987], [8.064, 9.692, 5.471], [2.443, 6.912, 9.676], [0.899, 9.18, 9.231], [7.376, 5.182, 8.481], [8.14, 5.979, 9.674], [5.402, 2.67, 11.298], [1.049, 6.34, 10.334], [4.655, 6.43, 22.617], [4.325, 8.179, 24.428], [3.176, 9.93, 24.002], [7.134, 4.68, 24.381], [8.632, -0.176, 18.982], [9.578, 8.183, 24.425], [7.176, 9.933, 22.422], [3.454, 1.452, 20.796], [0.513, 1.18, 22.895], [0.746, 7.974, 20.616], [5.769, 4.679, 22.903], [8.357, 5.206, 17.384], [3.179, 2.929, 23.999], [1.882, 4.685, 24.378], [1.03, 4.033, 16.7], [7.182, 6.424, 22.42], [5.514, 0.655, 15.13], [7.108, 9.786, 20.217], [4.652, 2.93, 22.609], [4.651, 9.932, 22.617], [9.904, 6.433, 22.612], [1.88, 1.18, 24.368], [9.577, 4.685, 24.428], [10.14, 1.137, 18.805], [6.046, 8.158, 20.919], [8.432, 6.43, 24.005], [5.768, 1.182, 22.906], [9.575, 1.176, 24.423], [8.431, 2.931, 24.01], [4.679, 6.409, 13.296], [1.927, 2.934, 22.415], [2.011, 6.381, 20.143], [1.474, 6.024, 16.682], [7.183, 2.93, 22.424], [6.437, 1.161, 20.691], [9.903, 2.934, 22.62], [3.494, 7.92, 19.894], [9.897, 4.299, 18.919], [9.897, 9.93, 22.607], [7.136, 8.18, 24.374], [7.225, 3.006, 20.312], [1.927, 9.927, 22.415], [1.932, 6.429, 22.415], [2.354, 3.114, 20.378], [7.1, 6.487, 20.34], [4.322, 1.184, 24.428], [2.238, 2.433, 17.155], [3.179, 6.429, 24.003], [8.426, 7.951, 20.006], [4.648, 4.774, 18.779], [2.247, 9.592, 16.989], [3.483, 3.179, 18.548], [3.38, 4.834, 20.537], [7.072, 8.577, 15.098], [0.518, 4.684, 22.901], [1.045, 8.002, 17.05], [1.884, 8.182, 24.372], [8.528, 0.585, 15.471], [0.747, 9.848, 18.682], [8.431, 9.929, 24.004], [7.133, 1.184, 24.383], [10.086, 8.193, 18.806], [2.836, 0.628, 18.176], [4.324, 4.676, 24.422], [0.517, 8.184, 22.897], [5.765, 8.181, 22.903], [0.969, 2.821, 18.896], [8.413, 4.932, 20.082], [5.936, 4.695, 20.689], [8.719, 8.051, 17.26], [0.047, 10.474, 12.562], [0.782, 1.03, 20.683], [0.272, 7.945, 12.375], [4.375, 1.057, 11.552], [5.603, 6.722, 18.804], [4.415, 4.845, 14.597], [6.336, 3.33, 18.532], [0.603, 1.154, 16.807], [5.723, 9.397, 18.804], [7.633, 3.306, 15.325], [7.179, 2.322, 12.58], [9.091, 2.647, 17.574], [6.885, 10.108, 16.261], [2.917, 5.843, 15.344], [10.334, 1.584, 10.553], [3.744, 1.156, 13.208], [8.411, 6.678, 15.868], [2.462, 10.304, 20.266], [1.162, 5.288, 12.729], [9.096, 2.512, 19.965], [6.988, 3.961, 16.927], [0.762, 4.644, 20.678], [9.524, 2.361, 15.603], [3.315, 3.887, 13.18], [3.524, 2.378, 15.581]]}, "run_times": ["melt and quench of 2 cells with the learned potential PET-MAD, 64 runs (167 atoms): 2,151 to 11,276 s each on 4 vCPUs (AMD EPYC, Intel Xeon).", "r²SCAN relaxation, 127 runs (167 atoms): 520 to 3,984 s each on 16 vCPUs (AMD EPYC, Intel Xeon).", "HSE06 single point, 4 runs (167 atoms): 663 to 1,108 s each on 16 vCPUs (AMD EPYC, Intel Xeon)."]}